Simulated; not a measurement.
{"formula": "LiH", "space_group": "Fm-3m", "property": "a first look at the mean thermal expansion and, from orthorhombic up, each axis's", "method": {"name": "quasi-harmonic phonons in a learned potential, starting from the crystal as relaxed in r²SCAN", "program": "the learned potential PET-OMat", "settings": {"potential": "PET-OMat"}, "run_in": "PET-OMat", "by_quantity": ["bulk modulus: PET-OMat, Reuss's bound at 300 K, on a structure that the potential relaxed and DFT didn't", "Grüneisen parameter, linear thermal expansion: PET-OMat, quasi-harmonic to first order, on a structure that the potential relaxed and DFT didn't, at 300 K", "heat capacity: PET-OMat, quasi-harmonic to first order, at constant pressure, on a structure that the potential relaxed and DFT didn't, at 300 K"], "in_general": "The potential, not DFT, relaxes the crystal, whose phonons are calculated with it pulled and pushed. Grüneisen's relation gives the expansion, at the volume of 0 K. A potential's phonons can change erratically with strain. Which axis expands most is often wrong. The potential gives the forces and stresses. Our own scripts relax the crystal and take its compliance and force constants by finite differences, phonopy interpolates those, and the scripts sum over the modes.", "caveats": ["This first-order formula was chosen here over the full quasi-harmonic one because it matched measured expansions better, and this crystal may have been among those compared."]}, "notes": ["Thermal expansion, quasi-harmonic to first order, in the learned potential PET-OMat, which learned PBE. The potential itself relaxed the crystal, to 8.04 Å³ per atom, and every value here is for that structure, which DFT didn't relax. The phonons are on a dense mesh, with the crystal pulled and pushed a little. It leaves out electrons, spins, defects, melting and other changes of phase, and any anharmonicity beyond the modes' shift with strain."], "structure": {"cell": {"a": 4.006}, "sites": [["Li", "4a", 0, 0, 0], ["H", "4b", 0.5, 0.5, 0.5]], "relaxed_in": "r²SCAN", "starting_structure": "a measured one, of the deuterated compound, from the Crystallography Open Database"}, "values": {"mean_linear_thermal_expansion_at_300_K_by_a_learned_potential_in_10⁻⁶/K": 32.1, "mean_linear_thermal_expansion_from_300_to_1000_K_by_a_learned_potential_in_10⁻⁶/K": null, "mean_Grüneisen_parameter_at_300_K_by_a_learned_potential": 1.03, "thermal_pressure_coefficient_at_300_K_by_a_learned_potential_in_MPa/K": 2.87, "Reuss_bulk_modulus_at_300_K_by_a_learned_potential_in_GPa": "27.9 (and 36.8 at 0 K without vibrations)", "heat_capacity_at_constant_pressure_at_300_K_by_a_learned_potential_in_J/(K·mol_of_atoms)": 14.5, "thermal_expansion_along_a_at_300_K_by_a_learned_potential_in_10⁻⁶/K": 32.1, "thermal_expansion_along_b_at_300_K_by_a_learned_potential_in_10⁻⁶/K": 32.1, "thermal_expansion_along_c_at_300_K_by_a_learned_potential_in_10⁻⁶/K": 32.1}, "notes_on_the_results": {"notes": ["At 300 K the mean linear coefficient is 32.1 × 10⁻⁶/K. The mean coefficient is 8.4 at 100 K, 22.9 at 200 K, 38.0 at 400 K and 41.6 at 500 K. By 700 K its mean length has changed by over 1.7%, beyond which this first-order theory isn't trusted. At face value, and if the crystal stays solid, it gives an average of 43.4 from 300 to 1000 K, which isn't counted as a result. The modes and the stiffness are kept as at 0 K, so a real crystal's coefficient usually rises further when hot.", "At 300 K the coefficient is the mean Grüneisen parameter, 1.03, times the heat capacity, 2.79 J/(K cm³), over three times the bulk modulus, 29.8 GPa by Reuss's bound, all at the volume that zero-point motion gives at 0 K. The first two multiply to the thermal pressure coefficient, by which the pressure rises at fixed volume: 2.87 MPa/K.", "The lower half of the modes, at 307 cm⁻¹ on average and with 98% of their kinetic energy on Li, have a Grüneisen parameter of 1.11, and add 25.5 × 10⁻⁶/K to the mean coefficient. For the upper half (856 cm⁻¹, 98% on H) those are 0.80 and 6.6.", "Zero-point motion changes the static crystal's volume by +5.23%, and warming to 300 K by a further +1.40%. That takes the bulk modulus from the static crystal's 36.8 GPa to 27.9. The heat capacity at 300 K is 14.1 J/(K·mol of atoms) at constant volume, and 14.5 at constant pressure."]}, "run_times": {"this_calculation": ["The learned potential PET-OMat, relaxation (2 atoms): 8 s on 4 vCPUs (AMD EPYC).", "The learned potential PET-OMat, relaxation, and quasi-harmonic phonons in supercells (2-atom unit cell): 29 s on 4 vCPUs (AMD EPYC).", "Together these used 2.5 vCPU-minutes."]}}